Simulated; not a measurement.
{"formula": "PrH2", "space_group": "Fm-3m", "property": "a structure, formation energy and energy above competing phases from up to four learned potentials", "method": {"name": "a look by learned potentials, starting from the crystal as relaxed in r²SCAN", "program": "UPET 0.3.1; MACE 0.3.16; ASE 3.30", "run_in": "the learned potential PET-OMat", "as_run": ["Learned potentials relaxed the crystal again, with its symmetry kept, so the structure and all values here come from their relaxations and not from DFT's. They give no moments and no gap. This is PET-OMat's structure."], "in_general": "Up to four learned potentials, and not DFT, relax the crystal, its elements and its likeliest competing phases: PET-MAD 1.6 and PET-OMATPES, which learned r²SCAN, and PET-OMat and MACE-MPA-0, which learned PBE. The first that suits it gives the values. None has dispersion or tells magnetic orders apart. For nine in ten dense, nonmagnetic crystals, volume was within 1% of r²SCAN's, and energy above competing phases within 25 meV per atom. ASE relaxes each structure, and our own scripts compare their energies. A gas is taken as a solid, with a fixed correction to r²SCAN's gas in the potentials that learned that functional.", "caveats": ["PET-OMat learned PBE, so this tool's usual accuracy against r²SCAN doesn't hold here. In our tests its volumes were typically 2% larger than r²SCAN's, and its formation energies up to 0.3 eV per atom higher, though most of that cancelled in the energy above competing phases.", "Our PAW files hold the 4f electrons of Pr in the core, as those of a trivalent ion, so its 4f moments and levels are left out unless a method treats that shell by name."]}, "notes": ["potential | learned from | space group | volume (Å³ per atom) | formation energy (eV per atom) | height above the lowest mixture (meV per atom)", "PET-MAD is left out, since it didn't learn Pr soundly. PET-OMATPES is left out, since it learned Pr with 4f in the valence, where our DFT holds it in the core.", "PET-OMat learned PBE, so this tool's usual accuracy against r²SCAN doesn't hold here. In our tests its volumes were typically 2% larger than r²SCAN's, and its formation energies up to 0.3 eV per atom higher, though most of that cancelled in the energy above competing phases.", "Fixed settings of the potentials' relaxations of a crystal and its competing phases, unless a run says otherwise: BFGS moves the atoms and the cell together, in steps of up to 0.15 Å, until the forces are under 0.003 eV/Å or ten energies in a row lie within 0.04 meV per atom. It stops after 300 steps, or fewer in a cell of over 20 atoms, and has then settled only if its energy moved by under 2 meV per atom in the last fifth of those steps."], "values": {"volume_in_a_learned_potential_at_its_own_relaxed_structure_in_Å³_per_atom": 14.25, "formation_energy_in_a_learned_potential_at_its_own_relaxed_structures_in_eV_per_atom": -0.608, "energy_above_competing_phases_in_a_learned_potential_at_its_own_relaxed_structures_in_meV_per_atom": -21}, "structure": {"cell": {"a": 5.559}, "sites": [["Pr", "4a", 0, 0, 0], ["H", "8c", 0.25, 0.25, 0.25]], "relaxed_in": "r²SCAN", "starting_structure": "a measured one, of the deuterated compound, from the Crystallography Open Database"}, "notes_on_the_results": {"notes": ["Learned potentials relaxed the crystal again, with its symmetry kept, so the structure and all values here come from their relaxations and not from DFT's. They give no moments and no gap. This is PET-OMat's structure.", "Relaxed PrH₂: space group Fm-3m, 3 atoms in the primitive cell, 14.25 Å³ per atom, 5.55 g/cm³", "{\"group\": \"Fm-3m\", \"cell\": {\"a\": 5.551}, \"sites\": [[\"Pr\", \"4a\", 0, 0, 0], [\"H\", \"8c\", 0.25, 0.25, 0.25]]}", "Neighbours: Pr has 8 H at 2.40 Å and 12 Pr at 3.93 Å [PrH₈ cube]. H has 4 Pr at 2.40 Å.", "PET-OMat | PBE | Fm-3m | 14.25 | −0.608 | −21", "MACE-MPA-0 | PBE | Fm-3m | 14.13 | −0.606 | −20", "Each potential's energies are on its own scale. It relaxed the elements too, and the listed phases that were likeliest to compete: 7 compounds of other formulas. In PET-OMat the energy above these competing phases is −21 meV per atom, which is the height above the mixture.", "In each potential, the lowest mixture is 98.4% Pr₁₀H₂₁ (structure by analogy, space group P-1) and 1.6% elemental Pr (space group P6_3/mmc), by atoms.", "Relaxing the crystal took 2 steps in PET-OMat and 2 steps in MACE-MPA-0."]}, "run_times": {"this_calculation": ["The learned potentials MACE-MPA-0 and PET-OMat, relaxation in each, 11 runs: from 8 s (3 atoms) to 21 s (31 atoms) on 4 vCPUs, summing to 2.4 min.", "The learned potentials MACE-MPA-0, PET-MAD, PET-OMat and PET-OMATPES, relaxation in each (4 atoms): 20 s on 4 vCPUs (AMD EPYC).", "Together these used 11 vCPU-minutes."]}}